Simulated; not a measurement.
{"formula": "C13H14N2O", "space_group": "P-1", "property": "orbital make-up of the electronic states", "method": {"name": "r²SCAN+rVV10, with Löwdin's projections of the states", "program": "our DFT code", "known_error": "In our tests on 61 crystals, our DFT code and VASP agreed within 0.05 eV on a centre and 1 point on a share nine times in ten, but another choice of orbitals often changes a share by 10 to 60% of itself, and typically moves a centre by 0.1 eV, or by 0.3 for an early metal's d and 0.7 for a metal's p."}, "notes": ["Our DFT code projects the states on free atoms' orbitals, made orthogonal by Löwdin's method, and our own script averages over energy, so counts and shares are approximate.", "A shell's centre is the mean energy of the middle 80% of its filled states, over all its element's atoms, and its marks are the means around their 10% and 90% points. Its count includes its share of the bonds, so a formally empty shell has one too.", "What a shell has below the lowest energy that is counted, as in the 2s bands of N, O and F, is left out, so its count can be short.", "Energies are from the valence-band top, and states are counted down to −12 eV. A shell may have gaps between its marks, so its centre is a mean and needn't be a level. Weight in a distant band can pull a mark far out, and the centre too.", "The shares of the highest filled and the lowest empty state are means over any states that are degenerate with them. Those within 0.3 eV can differ, since a flatter band nearby can outweigh that state.", "The rest of the states lies in shells that aren't named, such as most elements' outer s, or in no orbital, as between the atoms."], "caution": "The crystal's structure or ground state is in some doubt; see the notes after the results.", "structure": {"cell": {"a": 6.982, "b": 7.016, "c": 12.283, "alpha": 94.24, "beta": 103.53, "gamma": 115.16}, "sites": [["C", "2i", 0.0024, 0.0438, 0.1813], ["C", "2i", 0.0032, 0.2749, 0.9119], ["C", "2i", 0.0608, 0.4006, 0.2844], ["C", "2i", 0.1033, 0.4715, 0.6261], ["C", "2i", 0.1075, 0.9461, 0.1286], ["C", "2i", 0.1182, 0.2718, 0.2258], ["C", "2i", 0.1795, 0.921, 0.4422], ["C", "2i", 0.2101, 0.0854, 0.8094], ["C", "2i", 0.213, 0.4007, 0.9027], ["C", "2i", 0.2114, 0.6341, 0.3255], ["C", "2i", 0.2687, 0.4485, 0.5778], ["C", "2i", 0.3166, 0.3046, 0.8514], ["C", "2i", 0.3334, 0.0723, 0.1162], ["H", "2i", 0.0805, 0.6513, 0.0502], ["H", "2i", 0.0582, 0.98, 0.4148], ["H", "2i", 0.1938, 0.3622, 0.4891], ["H", "2i", 0.2224, 0.9308, 0.5346], ["H", "2i", 0.2794, 0.3576, 0.2127], ["H", "2i", 0.2894, 0.0115, 0.7681], ["H", "2i", 0.2943, 0.573, 0.9341], ["H", "2i", 0.3286, 1.0187, 0.4194], ["H", "2i", 0.3405, 0.357, 0.6257], ["H", "2i", 0.3377, 0.1969, 0.067], ["H", "2i", 0.3808, 0.967, 0.0715], ["H", "2i", 0.4012, 0.6071, 0.5825], ["H", "2i", 0.4603, 0.1502, 0.1987], ["H", "2i", 0.4801, 0.3991, 0.8433], ["O", "2i", 0.3945, 0.7474, 0.3164], ["N", "2i", 0.0955, 0.7032, 0.3823], ["N", "2i", 0.1292, 0.6512, 0.6816]], "relaxed_in": "r²SCAN+rVV10", "starting_structure": "a measured one from the Crystallography Open Database"}, "values": {"filled_shells": {"C 2p": {"electrons_per_atom": 2.8, "centre_eV": -5.17, "lower_mark_eV": -9.1, "upper_mark_eV": -1.7}, "H 1s": {"electrons_per_atom": 0.7, "centre_eV": -5.56, "lower_mark_eV": -9.3, "upper_mark_eV": -3.2}, "O 2p": {"electrons_per_atom": 4.6, "centre_eV": -3.67, "lower_mark_eV": -6.8, "upper_mark_eV": -0.8}, "N 2p": {"electrons_per_atom": 3.5, "centre_eV": -4.63, "lower_mark_eV": -9.9, "upper_mark_eV": -0.9}}, "shares_within_0.3_eV_of_the_valence_band_top_percent": {"C 2p": 65, "N 2p": 18, "O 2p": 12, "H 1s": 3, "the rest": 1}, "shares_within_0.3_eV_of_the_conduction_band_bottom_percent": {"C 2p": 83, "O 2p": 9, "H 1s": 3, "N 2p": 2, "the rest": 3}, "shares_of_the_highest_filled_state_percent": {"C 2p": 66, "N 2p": 20, "O 2p": 11, "H 1s": 3, "the rest": 1}, "shares_of_the_lowest_empty_state_percent": {"C 2p": 83, "O 2p": 9, "H 1s": 3, "N 2p": 1, "the rest": 3}}, "ground_state": {"method": "r²SCAN+rVV10", "program": "our DFT code", "energy_above_hull_meV_per_atom": 156, "magnetic_order": "none"}, "notes_on_the_results": {"notes": ["The remaining notes are on the crystal's structure and ground state.", "Its volume ends 9% smaller than in the measured structure from which it began. The calculation leaves out thermal and zero-point expansion.", "In our tests on crystals of molecules, so narrow a gap in r²SCAN+rVV10 was typically 25 to 40% narrower than HSE06's, which may itself be too narrow."]}, "run_times": {"this_property": ["Our DFT code, r²SCAN+rVV10 single point with density of states (60 atoms, 48 k-points, 405-point k-mesh for the density of states): 2.0 min on 16 vCPUs (AMD EPYC)."]}}